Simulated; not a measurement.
{"formula": "Sc3Mn2Ga6", "space_group": "Pnma", "property": "magnetic moments under pressure", "method": {"name": "r²SCAN, from cells of slightly less and more volume with the shape and atoms relaxed, at 0 K", "program": "dft", "known_error": "In our tests of r²SCAN on three strongly magnetic metals, the net moment's fall with pressure was within 12% of the measured one in two of them, but three times too small in YFe₂, and in 29 crystals whose d ln m/d ln V was 1 or more, another meta-GGA found no magnetic order in half, and typically differed by a factor of two in the rest."}, "notes": ["The remaining notes are on the crystal's structure and ground state.", "r²SCAN can give a metal moments that are too large, or that the real one lacks, and can choose the wrong order."], "caution": "The crystal's structure or ground state is in some doubt; see the notes after the results.", "values": {"log_moment_slope_with_log_volume": 0.92, "hydrostatic_bulk_modulus_GPa": 85.6}, "structure": {"cell": {"a": 8.059, "b": 8.511, "c": 10.767}, "sites": [["Sc", "4c", 0.0494, 0.25, 0.0677], ["Sc", "8d", 0.0621, 0.5567, 0.6419], ["Mn", "4c", 0.1411, 0.25, 0.7668], ["Mn", "4c", 0.189, 0.25, 0.5165], ["Ga", "4c", 0.2246, 0.25, 0.284], ["Ga", "4c", 0.4003, 0.25, 0.9197], ["Ga", "8d", 0.114, 0.5827, 0.1502], ["Ga", "8d", 0.2043, 0.005, 0.9147]], "relaxed_in": "r²SCAN", "starting_structure": "a measured one from the Crystallography Open Database"}, "ground_state": {"method": "r²SCAN", "program": "dft", "energy_above_hull_meV_per_atom": 4, "magnetic_order": "antiferromagnetic", "kind_of_order_is_decided_in_this_method": false}, "notes_on_the_results": {"notes": ["With 2% less and more volume (steps of 0.02 in ln V), and the shape and atoms relaxed, in the same magnetic order, the pressure changes by +1.78 and −1.64 GPa, which is a bulk modulus of 85.6 GPa. Each 1% of volume changes a by 0.30%, b by 0.30% and c by 0.40%.", "The integral of the spin density's size, which is 0.78 μB per atom, changes by −1.90% when squeezed and by +1.77% when stretched, so d ln m/d ln V is 0.92.", "The remaining notes are on the crystal's structure and ground state.", "The magnetic order is undecided, since the lowest states are too close to rank with confidence.", "In its magnetic order, a distortion shifts atoms by up to 0.02 Å, which is averaged out in the structure that is given."]}, "run_times": {"this_property": ["r²SCAN relaxation in a fixed cell, 7 runs (88 atoms, 60 k-points, spin-polarised): from 7.4 min (4 steps) to 24 min (5 steps) on 16 vCPUs, summing to 1.7 h."]}}